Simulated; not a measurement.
{"formula": "Tb3MnB7", "space_group": "Cmcm", "property": "electric field gradients and quadrupole couplings", "method": {"name": "r²SCAN", "program": "our DFT code", "known_error": "In our tests on 74 crystals, none a known magnet or with a U, 83 quadrupole couplings lay typically 10% from the measured ones, but small ones can be far off, and in four salts with nearly degenerate d orbitals Fe's Mössbauer splittings were mostly 1.6 to 3 times too large."}, "notes": ["The gradients are for atoms at rest. Vzz is the tensor's principal value of largest size. A coupling is the size of eQVzz/h, for the isotope's tabulated quadrupole moment Q (Stone, IAEA, INDC(NDS)-0833, 2021). A site's number counts its element's sites in the structure's order.", "The gradients are those of the magnetic state, whose order, uneven filling of the orbitals or slight distortion can give a site a gradient or an asymmetry that the structure's symmetry forbids. Where it makes a site's atoms differ, the largest is given. An NQR line leaves out the hyperfine field of that order, which would split it.", "In our tests on five metals of lanthanides with 4f in the core, each relaxed in both codes, our DFT code's and VASP's gradients at atoms other than the lanthanide and Pt differed by up to a quarter, and small ones and their asymmetries by more.", "Any hyperfine field from the 4f moments of Tb is left out.", "The remaining notes are on the crystal's structure and ground state.", "Tb is calculated as trivalent, with its 4f electrons held in the core, so their moment and levels are left out. Its PAW file is pslibrary's, regenerated with an added f projector that was set by agreement with VASP.", "r²SCAN can give a metal moments that are too large, or that the real one lacks, and can choose the wrong order."], "caution": "Some of these results are doubtful; see the notes after them.", "structure": {"cell": {"a": 3.429, "b": 15.842, "c": 9.376}, "sites": [["Tb", "4c", 0, 0.2436, 0.25], ["Tb", "8f", 0, 0.1053, 0.5605], ["Mn", "4c", 0, 0.0547, 0.25], ["B", "4c", 0, 0.4608, 0.25], ["B", "8f", 0, 0.2725, 0.5333], ["B", "8f", 0, 0.3691, 0.6522], ["B", "8f", 0, 0.478, 0.5982]], "relaxed_in": "r²SCAN", "starting_structure": "a calculated one from the Materials Project"}, "values": {"sites": {"Tb1": {"Vzz_1e21_V_per_m2": null}, "Tb2": {"Vzz_1e21_V_per_m2": null}, "Mn": {"Vzz_1e21_V_per_m2": 5.22, "asymmetry": 0.08, "isotope": "55Mn", "quadrupole_coupling_size_MHz": 41.7, "highest_NQR_line_MHz": 12.5}, "B1": {"Vzz_1e21_V_per_m2": -0.78, "asymmetry": 0.93, "Vzz_axis": "along c", "isotope": "11B", "quadrupole_coupling_size_MHz": 0.763, "highest_NQR_line_MHz": 0.433}, "B2": {"Vzz_1e21_V_per_m2": -0.35, "asymmetry": 0.85, "Vzz_axis": "at 85° to its shortest bond (to B)", "isotope": "11B", "quadrupole_coupling_size_MHz": 0.341, "highest_NQR_line_MHz": 0.19}, "B3": {"Vzz_1e21_V_per_m2": 0.43, "asymmetry": 0.32, "Vzz_axis": "along a", "isotope": "11B", "quadrupole_coupling_size_MHz": 0.422, "highest_NQR_line_MHz": 0.214}, "B4": {"Vzz_1e21_V_per_m2": -0.67, "asymmetry": 0.43, "Vzz_axis": "at 20° to its shortest bond (to B)", "isotope": "11B", "quadrupole_coupling_size_MHz": 0.654, "highest_NQR_line_MHz": 0.337}}}, "ground_state": {"method": "r²SCAN", "program": "our DFT code", "energy_above_hull_meV_per_atom": 0, "magnetic_order_without_4f_moments": "antiferromagnetic", "kind_of_order_is_decided_in_this_method": false}, "notes_on_the_results": {"notes": ["In 10²¹ V/m², Vzz comes out as +15.2 (asymmetry 0.41) at Tb1 and +9.01 (asymmetry 0.50) at Tb2. That isn't given as a value, since the 4f electrons are frozen as a round shell, which leaves out their own gradient.", "By Löwdin's projections, B1's p orbital along the axis of Vzz holds 0.88 electrons, and the two across it 0.88 each on average; B3's p orbital along the axis of Vzz holds 0.87 electrons, and the two across it 0.85 each on average; B4's p orbital along the axis of Vzz holds 0.88 electrons, and the two across it 0.85 each on average. These counts move charge from anions to cations, so they compare only between sites with like neighbours, and to about 0.03 electron. In our tests an imbalance of under 0.2 electron followed the gradient poorly.", "At Mn, a coarser mesh of k-points may change the gradient by up to a quarter, or by 0.04 × 10²¹ V/m² where it is small.", "Where the asymmetry is near 1, Vzz's sign and axis say little.", "The remaining notes are on the crystal's structure and ground state.", "The magnetic order is undecided, since the lowest states are too close to rank with confidence."]}, "run_times": {"this_property": ["Our DFT code, r²SCAN single point with electric field gradients, 2 runs (44 atoms, spin-polarised): 86 s (108 k-points) and 3.1 min (192 k-points) on 16 vCPUs (AMD EPYC).", "Our DFT code, r²SCAN single point (44 atoms, 168 k-points, spin-polarised): 2.8 min on 16 vCPUs (AMD EPYC).", "Together these used 2.0 vCPU-hours."]}}